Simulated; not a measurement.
{"formula": "AlN", "space_group": "F-43m", "property": "point defect", "of": {"defect": "Mg on Al's site"}, "method": {"name": "r²SCAN supercell at one k-point, searched from several starting structures in PBEsol, corrected for its size, and set against HSE06's band edges", "program": "VASP 6.6.1, with our DFT code for the band edges and the permittivity, and pydefect 0.10.1 for the correction", "known_error": "Twenty-four acceptors' levels were 0.26 eV from measured ones on average, and mostly too deep, and localised holes were up to 0.8 eV too deep; formation energies were 0.5 eV off for Schottky and Frenkel pairs, nearly all in halides, and a like calculation of neutral oxygen vacancies was 0.8 eV off."}, "notes": ["Charges from +1 to −1 were calculated, in a supercell of 72 atoms whose images lie 9.8 Å apart. There, at one mean-value k-point, away from Γ, VASP relaxed seven defect structures with PBEsol, and then, with r²SCAN, the best at each charge that the defect held. A relaxation stops, often at its first step in the second functional, once it is predicted to gain under 4 meV more in the first or 8 meV in the second, and that gain is counted. One that runs out of steps may have up to 50 meV left. The size correction (after Kumagai and Oba) uses a static permittivity of 8.0.", "Aligned by the mean electrostatic potential, HSE06's valence-band top lies 0.68 eV below r²SCAN's, and its conduction-band bottom 0.06 eV below r²SCAN's, whose gap is 3.93 eV with the supercell's settings. Unless it is said below, a deep level stays put while those edges move, so its depth changes by that edge's shift.", "The remaining notes are on the crystal's structure and ground state.", "The gap in r²SCAN is typically 20 to 30% too narrow, by our tests."], "caution": "Some of these results are doubtful; see the notes after them.", "structure": {"cell": {"a": 4.37}, "sites": [["Al", "4a", 0, 0, 0], ["N", "4c", 0.25, 0.25, 0.25]], "relaxed_in": "r²SCAN", "starting_structure": "a calculated one from the Materials Cloud three-dimensional crystals database, as copied in the data set Massive Atomic Diversity"}, "values": {"host_band_gap_eV": 4.55, "stable_charges": [0, -1], "further_charges_may_be_stable": true, "transition_levels": [{"charges": "0/-1", "above_valence_band_eV": 1.3, "below_conduction_band_eV": 3.25, "kind": "hole localised at the defect"}], "formation_energy_with_fermi_level_at_valence_band_top_eV": {"0": 2.28, "-1": 3.59}, "formation_energy_with_fermi_level_in_mid_gap_eV": 1.31, "growth_for_these_energies": {"favours_the_defect": "most", "chemical_potentials_from_elements_at_0_K_eV": {"Mg": -0.85, "Al": -2.18}, "in_equilibrium_with": ["N₂ gas at 1000 K and 1 bar", "solid Mg₃N₂ from the Materials Project"]}, "unpaired_electrons": {"0": 1, "-1": 0}, "capture_of_a_carrier": {"charge_before": 0, "captures": "electron", "zero_phonon_line_eV": 3.25, "relaxation_energy_eV": 0.66, "mean_phonon_energy_meV": 77, "huang_rhys_factor": 8.5, "classical_barrier_to_nonradiative_capture_eV": 2.56, "emission_peak_if_radiative_eV": 2.59, "emission_width_at_300_K_eV": 0.56}}, "measured": ["Measured on AlN (P63mc): defect level above the valence band 510 meV (for Mg, acceptor, approximate value, optical and electrical measurements).", "Measured on AlN (wurtzite, P63mc): defect level above the valence band 510 meV (for Mg, acceptor activation energy).", "Measured on AlN (P63mc): defect level above the valence band 630 meV (for Mg, acceptor, activation energy).", "Measured on AlN (phase not stated): defect level above the valence band 0.5 eV (for Mg, 10 K, acceptor, approximate, photoluminescence).", "Measured on AlN (P63mc): defect level above the valence band 630 meV (for Mg, acceptor activation energy)."], "ground_state": {"method": "r²SCAN", "program": "our DFT code", "energy_above_hull_meV_per_atom": 24, "magnetic_order": "none"}, "notes_on_the_results": {"notes": ["At the level (0/−1) the hole is localised on a single N (one with 3 Al and 1 Mg neighbours). Its energy is taken from the orbital that it empties, in the distorted cell with that orbital filled, since r²SCAN would spread it out, and moves with the valence-band top from r²SCAN to HSE06. It isn't known whether the defect can turn positive, since no starting structure put a second hole into the first one's distortion.", "At a charge of −1, it has 4 N at 2.02 Å, where Al had 4 N at 1.89 Å. At a charge of 0 the defect has the localised hole. 60% of its orbital is on one N. The N's 3 bonds to Al, of 1.85 Å, lengthen by 0.06 Å, and its bond to Mg, of 2.02 Å, lengthens by 0.14 Å.", "At a charge of 0 the defect can capture an electron from the conduction-band bottom, which frees 3.25 eV. The atoms then move, by 0.9 amu^½ Å in mass-weighted distance, and give 0.66 eV to phonons, so the emission peaks at 2.59 eV. Of that relaxation, 0.22 eV is the correction for the cell's size, mostly for the ions' polarisation beyond it. The motion and its forces are only those within the cell. By the forces that set off that motion, the phonons' mean energy is 77 meV, and so the Huang–Rhys factor is 8.5. That makes the band 0.53 eV wide at half its height in the cold, and 0.56 eV at 300 K. The two states' parabolas cross 2.6 eV up, which is the classical barrier to capture without light. Any error in HSE06's gap passes into these energies. Stiff modes rule the phonons' mean energy, so the Huang–Rhys factor is a lower bound. In our tests in GaN, this method's emission peaks were 0.15 to 0.9 eV too low.", "With the Fermi level at the valence-band top, the formation energy is 4.18 eV at a charge of +1. By these runs that charge is never stable, and in a larger cell the defect may not keep it.", "N₂ is taken as no richer than at 1000 K and 1 bar, and all else is at 0 K. With the Fermi level less than 0.97 eV below the conduction-band bottom its energy is below zero, so it would form until it had pushed the Fermi level back.", "Only the nearest neighbours are listed, so longer bonds may be left out. HSE06 often makes so wide a gap too narrow, by a few tenths of an eV or, in the widest, by over 2 eV, so levels may lie further from one edge or both than is given, and one just inside the true gap may be missed. The edges' error also passes into the formation energies of charged states, and of those with a shallow or localised carrier.", "The remaining notes are on the crystal's structure and ground state.", "The crystal lies 24 meV per atom above another structure of this formula, a measured one (COD 9008860) in space group P6_3mc."]}, "run_times": {"this_property": ["Our DFT code, r²SCAN single point (2 atoms, 432 k-points): 3 s on 4 vCPUs (Intel Xeon).", "Our DFT code, HSE06 single point with band energies (2 atoms, 6×6×6 k-mesh, bands at 1 k-point): 2 s on 16 vCPUs (Intel Xeon).", "Our DFT code, r²SCAN single point with band energies (2 atoms, 10×10×10 k-mesh, bands at 4 k-points): 6 s on 4 vCPUs (Intel Xeon).", "Our DFT code, r²SCAN DFPT Γ-point phonons, permittivity and Born charges with their ground state (2 atoms, 432 k-points, further k-points of its own for the field's response): 6 s on 4 vCPUs (Intel Xeon).", "pydefect, finite-size charge corrections, 9 runs: 2 to 3 s each on 4 vCPUs, summing to 22 s.", "Its runs, timed or not, include those on the perfect crystal, and any on an element, but not those behind its hull of competing phases."]}}